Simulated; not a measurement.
{"formula": "Sr2TiO4", "space_group": "I4/mmm", "property": "the optical frequencies, with the atoms that move in each", "method": {"name": "lattice dynamics at Γ, starting from the crystal as relaxed in BEEF-vdW", "program": "VASP 6.6.1", "run_in": "BEEF-vdW", "as_run": ["VASP calculated the vibrations at Γ from displacements in BEEF-vdW, for the relaxed crystal."], "in_general": "The harmonic frequencies at the zone centre of the primitive cell are calculated in the ground state's own method and magnetic order, for a metal or an insulator. They leave out the longitudinal shift, anharmonicity and the rest of the zone, so they can't show that a crystal is stable. Against 15 or more crystals' measurements, r²SCAN's and HSE06's highest frequency was typically 2 or 3% off, more if soft. Our DFT code gives the force constants, or VASP the forces on displaced atoms, from which our own scripts take them. The scripts impose the crystal's symmetry and the acoustic sum rule, and find the modes."}, "notes": ["VASP calculated the vibrations at Γ from displacements in BEEF-vdW, for the relaxed crystal."], "structure": {"cell": {"a": 3.931, "c": 12.723}, "sites": [["Sr", "4e", 0, 0, 0.3548], ["Ti", "2a", 0, 0, 0], ["O", "4c", 0, 0.5, 0], ["O", "4e", 0, 0, 0.1578]], "relaxed_in": "BEEF-vdW", "starting_structure": "a measured one from the Crystallography Open Database"}, "values": {"lowest_optical_vibration_at_Γ_in_cm⁻¹": 70, "highest_vibration_at_Γ_without_the_longitudinal_shift_in_cm⁻¹": 532}, "notes_on_the_results": {"notes": ["Optical vibrations at Γ in cm⁻¹, each with the element that has the largest share of its kinetic energy: 70 (×2, 69% O), 109 (×2, 99% Sr), 158 (×2, 57% Ti), 193 (99% Sr), 200 (40% O), 228 (×2, 97% O), 268 (×2, 99% O), 301 (100% O), 316 (51% Ti), 472 (89% O), 511 (×2, 100% O), 532 (99% O). In a polar crystal these are the transverse frequencies.", "Each element's frequency in cm⁻¹, if one of its atoms moved in every primitive cell, all in step, with the other atoms held, as a root mean square over sites and directions: Sr 128, Ti 196 and O 343. That leaves out the forces between an atom and its own copies, the nearest 3.9 Å away, so an atom that moved alone could be far faster. The root mean square of all the frequencies at Γ, with the three acoustic ones as zero, is 278 cm⁻¹."]}, "run_times": {"this_calculation": ["VASP, BEEF-vdW forces in one displaced cell for Γ phonons, 10 runs (7 atoms, 147 k-points): 45 s to 2.2 min each on 16 vCPUs, summing to 14 min."]}}